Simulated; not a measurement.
{"formula": "Sr2Nb2O7", "space_group": "C2/m", "property": "dielectric response", "method": {"name": "r²SCAN perturbation theory, at 0 K", "program": "dft", "known_error": "In our tests against measurements, in r²SCAN, electronic permittivities under 5, in transition metals' compounds, were typically 10% off (4 crystals), and static ones under 20 were 4% off (85, mostly measured at room temperature)."}, "notes": ["The indices and the reflectance, at normal incidence, hold well below the gap and above the vibrations, and the polarisability is by Clausius and Mossotti's relation. A single permittivity is a mean over directions, and the single index and the reflectance follow from the mean electronic permittivity. The principal indices are listed lowest first, and the birefringence is their spread.", "Tensors have x along a and y in the plane of a and b, and a Born tensor is that of the atom at its site's listed position, with a row for each direction of the field. An element's sites are numbered in the structure's order.", "The listed frequencies are harmonic, at Γ and transverse, with each degenerate set given once. Stability away from Γ wasn't calculated.", "The remaining notes are on the crystal's structure and ground state.", "In a wide-gap oxide of Ti, V, Nb, Ta, Mo or W, the gap in r²SCAN is typically 0 to 15% below the measured edge of absorption, by our tests."], "structure": {"cell": {"a": 6.992, "b": 10.256, "c": 5.599, "beta": 102.14}, "sites": [["Sr", "4g", 0, 0.3119, 0], ["Nb", "4i", 0.2475, 0, 0.3981], ["O", "2c", 0, 0, 0.5], ["O", "4i", 0.4282, 0, 0.7006], ["O", "8j", 0.2292, 0.1498, 0.2164]], "relaxed_in": "r²SCAN", "starting_structure": "a calculated one from the Alexandria database"}, "values": {"static_permittivity": 13.0, "electronic_permittivity": 3.22, "ionic_permittivity": 9.82, "refractive_index": 1.79, "principal_refractive_indices": [1.762, 1.767, 1.851], "birefringence": 0.089, "reflectance_below_the_gap": 0.081, "electronic_polarisability_Å3_per_formula_unit": 19.9, "static_permittivity_tensor": [[24.8, 0, -2.1], [0, 6.84, 0], [-2.1, 0, 7.48]], "electronic_permittivity_tensor": [[3.42, 0, -0.02], [0, 3.11, 0], [-0.02, 0, 3.12]], "born_charges_e": [{"site": "Sr", "mean": 2.66, "tensor": [[2.39, 0, 0], [0, 2.8, 0], [-0.15, 0, 2.79]]}, {"site": "Nb", "mean": 4.77, "tensor": [[6.14, 0, -0.21], [0, 4.05, 0], [-0.01, 0, 4.11]]}, {"site": "O1", "mean": -2.59, "tensor": [[-5.92, 0, 1.49], [0, -0.7, 0], [1.4, 0, -1.15]]}, {"site": "O2", "mean": -2.14, "tensor": [[-2.51, 0, -0.97], [0, -1.1, 0], [-0.71, 0, -2.8]]}, {"site": "O3", "mean": -2.0, "tensor": [[-1.53, -0.01, 0.22], [0.07, -2.7, 1.3], [0.08, 1.38, -1.76]]}], "infrared_active_frequencies_cm-1": [102, 135, 140, 158, 191, 226, 250, 274, 340, 373, 437, 617, 697, 726, 868], "permittivity_that_each_adds": [4.59, 0.39, 0.55, 0.15, 1.15, 0.24, 0.56, 0.4, 0.04, 0.31, 0.01, 0.52, 0.46, 0.41, 0.03], "other_optical_frequencies_cm-1": [87, 111, 133, 165, 196, 241, 242, 289, 296, 339, 352, 430, 690, 749, 840], "highest_polar_longitudinal_frequency_cm-1": 898}, "measured": ["Measured on Sr2Nb2O7 (Cmc21): highest zone-centre phonon 864.9 cm⁻¹ (300 K, Raman scattering).", "Measured on Sr2Nb2O7 (Cmc21): refractive index 2.16 (at 589 nm, middle principal value).", "Measured on Sr2Nb2O7 (Cmc21): refractive index 2.06 (at 589 nm, least principal value).", "Measured on Sr2Nb2O7 (Cmc21): static permittivity 48 (at 10 kHz).", "Measured on Sr2Nb2O7 (Cmc21): static permittivity 42 (at 100 kHz)."], "ground_state": {"method": "r²SCAN", "program": "dft", "energy_above_hull_meV_per_atom": 75, "magnetic_order": "none"}, "notes_on_the_results": {"notes": ["Of the 9.82 that the ions add to the mean permittivity, 4.59 comes from the vibration at 102 cm⁻¹ (kinetic energy 46% O, 39% Nb and 15% Sr) and 1.15 from that at 191 cm⁻¹ (55% Sr, 31% O and 14% Nb). The polar vibrations' mean frequency, weighted by what each adds and taken over inverse squares, is 134 cm⁻¹.", "The lowest optical vibration's kinetic energy is 60% O and 34% Nb, and the highest one's 100% O.", "The structure's symmetry forbids piezoelectricity.", "The remaining notes are on the crystal's structure and ground state.", "The crystal lies 75 meV per atom above another structure of this formula, a measured one (COD 2106522) in space group Cmc2_1."]}, "run_times": {"this_property": ["r²SCAN DFPT Γ-point phonons, permittivity and Born charges with their ground state (11 atoms, 48 k-points, further k-points of its own for the field's response): 19 s on 16 vCPUs (AMD EPYC)."]}}